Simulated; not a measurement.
{"step": "CHC* → CH* + C*", "face": "Mo(321)", "about": "Part of a network of reactions for the thermal atomic layer deposition of Mo on itself. The slab was cut from the crystal at rev-vdW-DF2's lattice (a = 3.149 Å), and is 8.2 Å thick, with its lowest 45% of atoms held. It has narrow (110) terraces, between close-packed steps. In rev-vdW-DF2's tests of this slab with Cl, CO and an adatom, a finer k-mesh than the energies' moved an energy of adsorption by up to 0.02 eV (0.9%), a wider cell (where the site was the same) by 0.010 eV (0.5%), and more held layers by 0.007 eV (0.4%), where the percentages are of those energies' mean size.", "method": "Plane-wave PAW DFT in our DFT code. rev-vdW-DF2 made the structures and vibrations, from starts that learned potentials proposed, and r²SCAN+rVV10, optB88-vdW and RPBE are single points on those structures. optB88-vdW is close kin to rev-vdW-DF2, so their agreement shows little, and RPBE has no dispersion, so it binds large fragments too weakly. A star marks what is adsorbed. Each fragment is alone in its cell on a clean face, where a film that grows is crowded and rough. Energies are electronic, with no zero-point energy unless they say so. The slab is Mo66, with its lowest 30 atoms held, in a cell of 1.11 nm² by 22.5 Å, with a dipole correction. Its k-mesh is 2×2 shifted for structures and 3×3 for energies, which are extrapolated from a Gaussian smearing of 0.2 eV. Each energy had a search for lower electronic states. rev-vdW-DF2's also tested for a magnet, and the other methods have spin only where it found one. Wavenumbers are with the slab held still, so by the reduced mass the stretch of a bond to one of its atoms is too low, by up to about half where that atom is much the lighter. Reactants and products are each at their lowest found, and apart, from runs that aren't among those timed here. Atoms count as bonded within 1.22 times the sum of their covalent radii plus 0.1 Å, and hollows of different stacking aren't told apart.", "search": "The learned potential PET-MAD began 18 scans and 40 guesses with the bonds half made, and refined the lowest, which it also tried at 24 other places. Another learned potential climbed from 32 copies of the lowest tops. DFT tried 3 of the lowest paths, and a lower one may exist. Moves between sites and conformers are taken to be faster than the step. One calculator jumped between all these structures, which is the likely cause of any warning on its trajectory's energy.", "known_errors": ["Against 15 barriers of small molecules on Ru, Rh, Ir and NiAl, derived from measurements (three are those of functionals that match molecular beams, one of them RPBE), the mean absolute error was 0.41 eV (46% of the mean size) in rev-vdW-DF2, 0.50 (55%) in r²SCAN+rVV10, 0.35 (39%) in optB88-vdW and 0.16 (18%) in RPBE. On average rev-vdW-DF2 put the 7 from the gas 0.56 eV (77%) too low, the 5 splittings on the surface 0.29 eV (31%) too low and the 3 recombinations 0.28 eV (22%) too high. In rev-vdW-DF2, 29 differences between them of over 0.2 eV (0.87 on average) were 58% off, and 86% had the right sign. So rev-vdW-DF2 missed our pass mark (0.2 eV and 25%, with differences under 50% off and 85% right in sign). RPBE met it. Trends between faces are barely tested. No measured case had a halogen, a precursor or a large ligand, or was on Mo or a silicide.", "A random 162 steps were searched again on PET-MAD alone, about three times as hard and from another seed. In rev-vdW-DF2 its top was over 0.1 eV lower (about 14% of a typical barrier) in 24, and that much higher in 11. Only 10 of the lower ones were converged saddles that lead to the products, and those were at most 0.5 eV lower.", "As a test of the program alone, VASP made r²SCAN+rVV10 single points on the same structures for 1099 steps of smaller fragments without spin. Its barriers differed from our DFT code's by a mean 0.004 eV (0.6% of their mean size), and by at most 0.03."], "outcome": "The top is a saddle that was converged on DFT's forces, with a negative curvature along its mode. DFT relaxations from its two sides gave the structures before and after it. Those could stop at 0.05 eV/Å, so either may be a shelf and no true minimum.", "top_above_the_reactants_eV": {"rev-vdW-DF2": 1.33, "r²SCAN+rVV10": 1.44, "optB88-vdW": 1.34, "RPBE": 1.37, "range": "0.11 eV, 8% of their mean size (0.11 eV without RPBE)"}, "reaction_energy_eV": {"rev-vdW-DF2": 0.28, "r²SCAN+rVV10": 0.28, "optB88-vdW": 0.27, "RPBE": 0.32, "range": "0.05 eV, 17% of their mean size (0.01 eV without RPBE)", "signs": "agree"}, "rates": {"about": "By transition-state theory, at kT/h over the highest in free energy of the top and the two sides, with no tunnelling, diffusion or count of equivalent paths. Where two fragments meet, a constant is per site, and is to be multiplied by both coverages. The adsorbate's atoms vibrate harmonically on a rigid slab, with imaginary modes and those under 50 cm⁻¹ raised to that, which understates the entropy of what is loosely bound.", "°C": [200, 300, 400], "forward": {"rev-vdW-DF2_zero_point_change_to_the_top_eV": -0.06, "rev-vdW-DF2_prefactor_over_the_top_at_300_°C_per_s": "1.0e+13", "log10_rate_constant_per_s": {"rev-vdW-DF2": [-0.5, 1.9, 3.6], "r²SCAN+rVV10": [-1.7, 0.9, 2.8], "optB88-vdW": [-0.7, 1.8, 3.5], "RPBE": [-1.0, 1.5, 3.3], "range": [1.2, 1.0, 0.8], "range_without_RPBE": [1.2, 1.0, 0.8]}}, "backward": {"rev-vdW-DF2_zero_point_change_to_the_top_eV": 0.0, "rev-vdW-DF2_prefactor_over_the_top_at_300_°C_per_s": "6.7e+12", "log10_rate_constant_per_s": {"rev-vdW-DF2": [1.5, 3.5, 4.9], "r²SCAN+rVV10": [0.5, 2.7, 4.2], "optB88-vdW": [1.4, 3.4, 4.8], "RPBE": [1.6, 3.6, 5.0], "range": [1.1, 0.9, 0.8], "range_without_RPBE": [1.0, 0.8, 0.7]}}}, "in_rev-vdW-DF2": {"apart": {"CHC*": "C to 4 Mo; C to 3 Mo", "CH*": "C to 4 Mo", "C*": "C to 4 Mo"}, "along_the_path": {"before": {"eV_against_the_top_on_the_structures_mesh": -0.8, "parting_C1–C2_Å": 1.44, "bonded": "C to 4 Mo; C to 3 Mo"}, "top": {"eV_against_the_top_on_the_structures_mesh": 0.0, "parting_C1–C2_Å": 2.03, "bonded": "C to 4 Mo; C to 3 Mo"}, "after": {"eV_against_the_top_on_the_structures_mesh": -0.87, "parting_C1–C2_Å": 3.03, "bonded": "C to 4 Mo (×2)"}}, "at_the_top": {"bonds_to_the_slab_Å": {"C1–Mo(s)": [2.08, 2.13, 2.18, 2.2], "C2–Mo(s)": [2.08, 2.18, 2.32]}, "own_bonds_Å": {"C2–H3": 1.1}, "bader_charge_e": -1.75, "bader_charges_e": {"C1": -1.02, "C2": -0.79, "H3": 0.06}, "work_function_eV": {"clean": 4.45, "with_it": 4.44}, "d_band_centre_of_the_bonded_atoms_when_clean_eV": -0.21, "largest_move_of_a_slab_atom_Å": 0.23, "wavenumbers_cm-1": "384i 249 334 460 484 507 704 834 2986", "structure_Å": "C1 0.00 0.00 0.11; C2 1.83 -0.86 0.25; H3 1.67 -1.19 1.29; Mo(s) 0.74 -1.16 -1.61; Mo(s) -1.30 0.85 -1.42; Mo(s) 1.55 1.28 -0.59; Mo(s) -1.26 -1.66 0.06; Mo(s) 3.64 -0.48 -0.70"}}, "run_times": ["a search for a fragment's poses with the learned potential PET-MAD (69 atoms): 71 s on 16 vCPUs (Intel Xeon).", "a search for a step's saddles with the learned potential PET-MAD (69 atoms): 269 s on 16 vCPUs (AMD EPYC).", "rev-vdW-DF2 search for a saddle and its ends in our DFT code, with the learned potential PET-MAD choosing the steps (69 atoms): 767 s on 16 vCPUs (AMD EPYC).", "rev-vdW-DF2 relaxation of a slab in our DFT code (66 atoms): 29 s on 16 vCPUs (AMD EPYC).", "rev-vdW-DF2 single point on a slab in our DFT code, with a search for lower electronic states, 3 runs (66 to 69 atoms): 15 to 540 s each on 16 vCPUs (AMD EPYC, Intel Xeon).", "r²SCAN+rVV10 single point on a slab in our DFT code, with a search for lower electronic states, 2 runs (66 to 69 atoms): 109 to 229 s each on 16 vCPUs (AMD EPYC, Intel Xeon).", "optB88-vdW single point on a slab in our DFT code, with a search for lower electronic states, 2 runs (66 to 69 atoms): 31 to 68 s each on 16 vCPUs (AMD EPYC, Intel Xeon).", "RPBE single point on a slab in our DFT code, with a search for lower electronic states, 2 runs (66 to 69 atoms): 29 to 49 s each on 16 vCPUs (AMD EPYC).", "searches for saddles and their ends with a learned potential, and not DFT (69 atoms): 29 s on one shared H100.", "rev-vdW-DF2 force constants of an adsorbate by finite differences in our DFT code (69 atoms): 228 s on 16 vCPUs (AMD EPYC)."]}